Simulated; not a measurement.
{"step": "Ru(C6H6)(chd)* → Ru(cyclo[CCHCHCHCHCH])(chd)* + H*", "covered_by": "chd*, 2 in the cell, or 1.3 a nm²", "abbreviations": {"chd": "1,3-cyclohexadiene, C6H8", "C6H6": "benzene, C6H6"}, "face": "Ru(0001)", "about": "Part of a network of reactions for the thermal atomic layer deposition of Ru on itself. The slab was cut from the crystal at rev-vdW-DF2's lattice (a = 2.711, c = 4.276 Å), and is 6.4 Å thick, with its lowest 50% of atoms held. In rev-vdW-DF2's tests of this slab with Cl, CO and an adatom, a finer k-mesh than the energies' moved an energy of adsorption by up to 0.01 eV (0.5%), a wider cell (where the site was the same) by 0.01 eV (0.6%), and more held layers by 0.07 eV (3.3%), where the percentages are of those energies' mean size.", "method": "Plane-wave PAW DFT in our DFT code. rev-vdW-DF2 made the structures and vibrations, from starts that learned potentials proposed, and r²SCAN+rVV10, optB88-vdW and RPBE are single points on those structures. optB88-vdW is close kin to rev-vdW-DF2, so their agreement shows little. RPBE has no dispersion, so it binds large fragments too weakly, to the slab and to each other. A star marks what is adsorbed. Energies are electronic, with no zero-point energy unless they say so. PET-MAD ran with D3 dispersion. The slab is Ru100, with its lowest 50 atoms held, in a cell of 1.59 nm² by 27.5 Å, with a dipole correction. Its k-mesh is 2×2 shifted for structures and 3×3 shifted for energies, which are extrapolated from a Gaussian smearing of 0.2 eV. Each energy had a search for lower electronic states. rev-vdW-DF2's also tested for a magnet, and the other methods have spin only where it found one. In a bond or a structure the slab's atoms are marked (s) and the layer's (l), and z is from the slab's highest atom under the layer alone. Atoms count as bonded within 1.22 times the sum of their covalent radii plus 0.1 Å, and hollows of different stacking aren't told apart. Wavenumbers are with the slab held still, so by the reduced mass the stretch of a bond to one of its atoms is too low, by up to about half where that atom is much the lighter. The layer is held still too, so the stretch of a heavy atom's bond to one of its light atoms can be several times too low. The layer's copies are spectators, and whatever the equation names is added to them. Every structure has that same count, which stay whole on the slab but are arranged anew, and its energy is taken against the layer alone, as its own search arranged it, which needn't be the lowest way. What is added can squeeze the spectators into the rest of a small cell, which can cost more than on a wide face at this coverage. Only a metal atom that is added, bare or in a complex, may bond to spectators, and not if one of its ligands is their like. Any other bond to one counts as another species, and so as another step. Whether such a layer would form, or last at a process's temperature, isn't tested here. Each reactant and product is at its lowest found, in a cell of its own with the whole layer. But Ru(C6H6)(chd)* was sought by landing the free molecule, so a lower form may lie behind a barrier. A path may pass through such a form, and the values still count from the given one.", "the_layer_alone_in_rev-vdW-DF2": {"copies_by_their_bonds": {"C to 1 Ru (×3); C to 2 Ru; H to 1 Ru": 2}}, "search": "The learned potential PET-MAD began 18 scans and 40 guesses with the bonds half made, tried tops in 64 further arrangements of the spectators, and refined the lowest. DFT tried 3 of its lowest paths, and a lower one may exist. Moves between sites, of the spectators too, are taken to be faster than the step.", "known_errors": ["Against 15 barriers of small molecules on Ru, Rh, Ir and NiAl, derived from measurements (three are those of functionals that match molecular beams, one of them RPBE), the mean absolute error was 0.41 eV (46% of the mean size) in rev-vdW-DF2, 0.50 (55%) in r²SCAN+rVV10, 0.35 (39%) in optB88-vdW and 0.16 (18%) in RPBE. On average rev-vdW-DF2 put the 7 from the gas 0.56 eV (77%) too low, the 5 splittings on the surface 0.29 eV (31%) too low and the 3 recombinations 0.28 eV (22%) too high. In rev-vdW-DF2, 29 differences between them of over 0.2 eV (0.87 on average) were 58% off, and 86% had the right sign. So rev-vdW-DF2 missed our pass mark (0.2 eV and 25%, with differences under 50% off and 85% right in sign). RPBE met it. Trends between faces are barely tested. No measured case had a halogen, a precursor or a large ligand, or was on Mo or a silicide.", "In all 26 whole reactions that were checked against tabulated enthalpies (of metal halides, carbonyls and RuO₄), all four methods put the way from the gaseous precursor to the film too far uphill, by a mean 1.6 to 1.9 eV a molecule (47% to 57% of the mean size). Their spread doesn't show this error, and how it's shared among the steps is unknown.", "That check is of clean faces. Among spectators only two values were checked, water's binding among O on Ru and CO's barrier to burning among O on Rh (with 0.44 of a layer, against the measured 0.5), and the mean absolute error was 0.18 eV (20% of the mean size) in rev-vdW-DF2, 0.33 (37%) in r²SCAN+rVV10, 0.18 (21%) in optB88-vdW and 0.27 (30%) in RPBE. These are too few for a pass.", "A lower arrangement may exist. A fragment that is no step's reactant has seldom had such a start.", "Of 161 random states and tops on covered faces, a search twice as long from another seed found one lower by over 0.1 eV for 29 (18%), by 1.12 eV at most, and only a higher one for 25. It found one for 1 of the 2 that had none.", "In 14 random cases with no spin in the narrower cells, VASP's r²SCAN+rVV10 gave the saddles' heights over their two ends within 0.008 eV of this program's on average (1.0% of their mean size), and 0.04 eV at worst."], "outcome": "The top is a saddle that was converged on DFT's forces, with a negative curvature along its mode. DFT relaxations from its two sides gave the structures before and after it. Those could stop at 0.05 eV/Å, so either may be a shelf and no true minimum.", "top_above_the_reactants_eV": {"covered": {"rev-vdW-DF2": 0.62, "r²SCAN+rVV10": 0.68, "optB88-vdW": 0.6, "RPBE": 0.35, "range": "0.33 eV, 59% of their mean size (0.08 eV without RPBE)"}, "clean": {"rev-vdW-DF2": 0.69, "r²SCAN+rVV10": 0.74, "optB88-vdW": 0.68, "RPBE": 0.53}}, "top_above_the_free_molecule_eV": {"covered": {"rev-vdW-DF2": -0.61, "r²SCAN+rVV10": -0.83, "optB88-vdW": -0.64, "RPBE": 1.29, "range": "2.12 eV, 252% of their mean size (0.22 eV without RPBE)", "signs": "differ, but only by RPBE's"}, "clean": {"rev-vdW-DF2": -1.06, "r²SCAN+rVV10": -1.41, "optB88-vdW": -0.97, "RPBE": 0.73}}, "rise_of_the_top_from_the_clean_face_eV": {"rev-vdW-DF2": 0.46, "r²SCAN+rVV10": 0.58, "optB88-vdW": 0.33, "RPBE": 0.55, "range": "0.25 eV, 52% of their mean size (0.25 eV without RPBE)", "signs": "agree"}, "rates": {"about": "By transition-state theory, at kT/h over the highest in free energy of the top and the two sides, with no tunnelling, diffusion or count of equivalent paths. Where two fragments meet, a constant is per site, and is to be multiplied by both coverages. The adsorbate's atoms vibrate harmonically on a rigid slab, with imaginary modes and those under 50 cm⁻¹ raised to that, which understates the entropy of what is loosely bound. They leave out the layer's own vibrations and the entropy of its arrangements. The products apart have no energy here, so no rise to them is counted.", "°C": [200, 300, 400], "forward": {"rev-vdW-DF2_zero_point_change_to_the_top_eV": -0.12, "rev-vdW-DF2_prefactor_over_the_top_at_300_°C_per_s": "1.2e+13", "log10_rate_constant_per_s": {"rev-vdW-DF2": [7.6, 8.6, 9.3], "r²SCAN+rVV10": [7.0, 8.1, 8.9], "optB88-vdW": [7.9, 8.8, 9.5], "RPBE": [10.5, 11.0, 11.4], "range": [3.5, 2.9, 2.5], "range_without_RPBE": [0.9, 0.7, 0.6]}}, "from_the_gas": {"about": "Of an ideal gas that is trapped at every collision, and then either leaves or takes this step, on 15 sites a nm². It assumes a free way to where the path begins, which may be a ready hole in the layer, so the real chance may be orders of magnitude lower.", "collisions_per_site_and_s_at_10_Pa": [5000.0, 4600.0, 4200.0], "log10_chance_per_collision_if_the_way_in_is_free": {"rev-vdW-DF2": [0.0, 0.0, 0.0], "r²SCAN+rVV10": [0.0, 0.0, 0.0], "optB88-vdW": [0.0, 0.0, 0.0], "RPBE": [-17.1, -14.9, -13.2], "range": [17.1, 14.9, 13.2], "range_without_RPBE": [0.0, 0.0, 0.0]}}}, "in_rev-vdW-DF2": {"apart": {"Ru(C6H6)(chd)*": "C to 1 Ru (×5)", "H*": "H to 3 Ru"}, "along_the_path": {"before": {"eV_against_the_top_on_the_structures_mesh": -0.57, "parting_C16–H17_Å": 1.09, "bonded": "C to 1 Ru (×6)"}, "top": {"eV_against_the_top_on_the_structures_mesh": 0.0, "parting_C16–H17_Å": 1.49, "bonded": "C to 3 Ru; H to 1 Ru; C to 1 Ru (×2)"}, "after": {"eV_against_the_top_on_the_structures_mesh": -0.62, "parting_C16–H17_Å": 2.89, "bonded": "C to 3 Ru; H to 3 Ru; C to 1 Ru (×2)"}}, "at_the_top": {"bonds_to_the_slab_Å": {"C16–Ru(s)": [2.09, 2.43, 2.48], "H17–Ru(s)": [1.68], "C18–Ru(s)": [2.34], "C26–Ru(s)": [2.39]}, "own_bonds_Å": {"Ru1–C2": 2.13, "Ru1–C4": 2.14, "C2–C4": 1.43, "Ru1–C6": 2.17, "C4–C6": 1.44, "C6–C8": 1.52, "C8–C11": 1.54, "Ru1–C14": 2.16, "C2–C14": 1.44, "C11–C14": 1.52, "Ru1–C16": 2.38, "Ru1–C18": 2.23, "C16–C18": 1.48, "Ru1–C20": 2.23, "C18–C20": 1.44, "Ru1–C22": 2.26, "C20–C22": 1.41, "Ru1–C24": 2.19, "C22–C24": 1.43, "Ru1–C26": 2.23, "C16–C26": 1.48, "C24–C26": 1.44}, "bader_charge_e": -0.29, "bader_charges_e": {"Ru1": 0.64, "C2": -0.11, "C4": -0.12, "C6": -0.11, "C8": 0.06, "C11": 0.06, "C14": -0.1, "C16": -0.25, "C18": -0.2, "C20": -0.08, "C22": -0.07, "C24": -0.09, "C26": -0.17}, "work_function_eV": {"the_layer_alone": 4.05, "with_it": 3.87}, "wavenumbers_cm-1": "747i 32 35 48 52 67 107 114 139 162 186 253 300 361 364 372 397 408 420 455 515 525 545 558 587 610 624 732 749 786 805 812 824 840 853 861 879 881 897 912 948 973 979 992 996 1010 1044 1094 1099 1106 1123 1158 1163 1222 1241 1279 1295 1309 1339 1345 1382 1405 1407 1421 1436 1448 1451 1769 2892 2907 2950 2969 2980 3002 3006 3019 3040 3062 3076 3084 3092", "to_the_nearest_spectators_Å": ["H17–H(l) 2.36", "H25–H(l) 2.48"], "structure_Å": "Ru1 0.00 0.00 4.00; C2 0.94 1.40 5.30; H3 1.89 1.86 5.04; C4 -0.31 1.94 4.84; H5 -0.36 2.83 4.21; C6 -1.45 1.13 5.17; H7 -2.39 1.39 4.67; C8 -1.60 0.55 6.56; H9 -1.96 1.33 7.25; H10 -2.39 -0.23 6.54; C11 -0.27 -0.04 7.05; H12 0.05 0.42 8.00; H13 -0.37 -1.12 7.25; C14 0.81 0.15 6.00; H15 1.74 -0.39 6.18; C16 0.05 0.09 1.62; H17 -0.03 1.58 1.65; C18 -1.20 -0.48 2.19; H19 -2.13 0.09 2.11; C20 -1.18 -1.64 3.06; H21 -2.12 -2.06 3.39; C22 0.05 -2.19 3.47; H23 0.06 -3.05 4.15; C24 1.28 -1.55 3.12; H25 2.22 -1.91 3.53; C26 1.29 -0.42 2.23; H27 2.22 0.15 2.14; Ru(s) -1.29 -1.02 -0.09; Ru(s) 1.45 -1.04 -0.08; Ru(s) 0.06 1.39 -0.02; H(l) 1.33 3.30 2.53; H(l) 2.69 -4.26 2.88"}}, "notes": ["In RPBE the reactant lies above the free molecule at this structure, so barriers and rates from that state mean little there."], "doubts": ["The barrier to getting through the layer from the gas has no estimate here, and may be what limits this step."], "run_times": ["a search for a fragment's layers with the learned potential PET-MAD (226 atoms): 4,389 s on 16 vCPUs (AMD EPYC).", "anneals by molecular dynamics, and relaxations with a learned potential, and not DFT (128 atoms): 90 s on one shared H100.", "relaxations with a learned potential, and not DFT (128 atoms): 2 s on one shared H100.", "rev-vdW-DF2 relaxation of a slab in our DFT code, 5 runs (128 atoms): 242 to 651 s each on 16 vCPUs (AMD EPYC, Intel Xeon).", "rev-vdW-DF2 single point on a slab in our DFT code, with a search for lower electronic states, 4 runs (128 to 155 atoms): 126 to 1,461 s each on 16 vCPUs (AMD EPYC, Intel Xeon).", "a search for a fragment's poses with the learned potential PET-MAD (127 atoms): 364 s on 16 vCPUs (AMD EPYC).", "a search for a step's saddles with the learned potential PET-MAD, 2 runs (127 to 155 atoms): 897 to 2,129 s each on 16 vCPUs (AMD EPYC).", "a search for a fragment's poses among spectators with the learned potential PET-MAD (155 atoms): 786 s on 16 vCPUs (AMD EPYC).", "rev-vdW-DF2 search for a saddle and its ends in our DFT code, with the learned potential PET-MAD choosing the steps (155 atoms): 4,694 s on 16 vCPUs (Intel Xeon).", "r²SCAN+rVV10 single point on a slab in our DFT code, with a search for lower electronic states, 2 runs (128 to 155 atoms): 457 to 523 s each on 16 vCPUs (AMD EPYC).", "optB88-vdW single point on a slab in our DFT code, with a search for lower electronic states, 2 runs (128 to 155 atoms): 163 to 166 s each on 16 vCPUs (AMD EPYC).", "RPBE single point on a slab in our DFT code, with a search for lower electronic states, 2 runs (128 to 155 atoms): 117 to 128 s each on 16 vCPUs (AMD EPYC).", "rev-vdW-DF2 force constants of an adsorbate by finite differences in our DFT code, 5 runs (155 atoms): 1,696 to 3,921 s each on 16 vCPUs (Intel Xeon)."]}